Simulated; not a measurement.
{"formula": "La2Ni4PdSi3", "space_group": "P-4m2", "property": "electric field gradients and quadrupole couplings", "method": {"name": "r²SCAN", "program": "our DFT code", "known_error": "In our tests on 74 crystals, 83 quadrupole couplings of various elements lay typically 10% from the measured ones, and within 25% four times in five, though small ones can be far off."}, "notes": ["The gradients are for atoms at rest. Vzz is the tensor's principal value of largest size. A coupling is the size of eQVzz/h, for the isotope's tabulated quadrupole moment Q (Stone, IAEA, INDC(NDS)-0833, 2021). A site's number counts its element's sites in the structure's order.", "The gradient at Pd is what is left of large parts that cancel. In our repeats of gradients over 0.3 × 10²¹ V/m² that passed our other checks, our DFT code's and VASP's sizes differed by over a quarter at 3 of 36 sites of Pd and 12 of 55 of Pt."], "caution": "Some of these results are doubtful; see the notes after them.", "values": {"sites": {"La": {"Vzz_1e21_V_per_m2": -4.59, "asymmetry": 0.5, "Vzz_axis": "at right angles to c", "isotope": "139La", "quadrupole_coupling_size_MHz": 22.9, "highest_NQR_line_MHz": 4.77}, "Ni1": {"Vzz_1e21_V_per_m2": null}, "Ni2": {"Vzz_1e21_V_per_m2": 0.83, "asymmetry": 0.0, "isotope": "61Ni", "quadrupole_coupling_size_MHz": 3.25, "highest_NQR_line_MHz": 1.63}, "Ni3": {"Vzz_1e21_V_per_m2": -0.84, "asymmetry": 0.54, "isotope": "61Ni", "quadrupole_coupling_size_MHz": 3.31, "highest_NQR_line_MHz": 1.73}, "Pd": {"Vzz_1e21_V_per_m2": 5.76, "asymmetry": 0.0, "isotope": "105Pd", "quadrupole_coupling_size_MHz": 91.9, "highest_NQR_line_MHz": 27.6}, "Si1": {"Vzz_1e21_V_per_m2": -2.45, "asymmetry": 0.0}, "Si2": {"Vzz_1e21_V_per_m2": 0.3, "asymmetry": 0.63}}}, "structure": {"cell": {"a": 4.105, "c": 9.742}, "sites": [["La", "2g", 0, 0.5, 0.2509], ["Ni", "1a", 0, 0, 0], ["Ni", "1b", 0.5, 0.5, 0], ["Ni", "2g", 0, 0.5, 0.6434], ["Pd", "1c", 0.5, 0.5, 0.5], ["Si", "1d", 0, 0, 0.5], ["Si", "2g", 0, 0.5, 0.884]], "relaxed_in": "r²SCAN", "starting_structure": "a calculated one from the Alexandria database"}, "ground_state": {"method": "r²SCAN", "program": "our DFT code", "energy_above_hull_meV_per_atom": 92, "magnetic_order": "none"}, "notes_on_the_results": {"notes": ["In 10²¹ V/m², Vzz comes out as +0.17 (asymmetry 0.00) at Ni1. That isn't given as a value, since it changes much with the k-points.", "The gradient at Ni2 and Ni3 is less sure than the known error says. In our repeats of gradients over 0.3 × 10²¹ V/m² that passed our other checks, our DFT code's and VASP's sizes differed by over a quarter at 17 of 48 sites of Ni and 12 of 44 of Ir, against 4% of all others.", "At Ni2, Ni3, Pd, Si1 and Si2, a coarser mesh of k-points may change the gradient by up to a quarter, or by 0.04 × 10²¹ V/m² where it is small."]}, "run_times": {"this_property": ["Our DFT code, r²SCAN single point with electric field gradients (10 atoms, 2,352 k-points): 41 s on 16 vCPUs (AMD EPYC).", "Our DFT code, r²SCAN single point with electric field gradients (10 atoms, 1,152 k-points): 88 s on 4 vCPUs (AMD EPYC).", "Together these used 17 vCPU-minutes."]}}